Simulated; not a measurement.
{"formula": "MgCl2", "space_group": "P-3m1", "property": "electric field gradients and quadrupole couplings", "method": {"name": "r²SCAN+rVV10", "program": "dft", "known_error": "In our tests on 74 crystals, 83 quadrupole couplings of various elements lay typically 10% from the measured ones, and within 25% four times in five, though small ones can be far off."}, "notes": ["The gradients are for atoms at rest. Vzz is the tensor's principal value of largest size. A coupling is the size of eQVzz/h, for the isotope's tabulated quadrupole moment Q (Stone, IAEA, INDC(NDS)-0833, 2021).", "The remaining notes are on the crystal's structure and ground state.", "The gap of a halide in r²SCAN+rVV10 is typically 25 to 35% too narrow, by our tests."], "structure": {"cell": {"a": 3.622, "c": 5.83}, "sites": [["Mg", "1a", 0, 0, 0], ["Cl", "2d", "1/3", "2/3", 0.2347]], "relaxed_in": "r²SCAN+rVV10", "starting_structure": "a measured one from the Crystallography Open Database"}, "values": {"sites": {"Mg": {"Vzz_1e21_V_per_m2": 0.25, "asymmetry": 0.0, "isotope": "25Mg", "quadrupole_coupling_size_MHz": 1.19, "highest_NQR_line_MHz": 0.356}, "Cl": {"Vzz_1e21_V_per_m2": -2.23, "asymmetry": 0.0, "Vzz_axis": "along c", "isotope": "35Cl", "quadrupole_coupling_size_MHz": 4.4, "highest_NQR_line_MHz": 2.2}}}, "ground_state": {"method": "r²SCAN+rVV10", "program": "dft", "energy_above_hull_meV_per_atom": 0, "magnetic_order": "none"}, "notes_on_the_results": {"notes": ["By Löwdin's projections, Cl's p orbital along the axis of Vzz holds 1.93 electrons, and the two across it 1.90 each on average. These counts move charge from anions to cations, so they compare only between sites with like neighbours, and to about 0.03 electron. In our tests an imbalance of under 0.2 electron followed the gradient poorly."]}, "run_times": {"this_property": ["r²SCAN+rVV10 single point with electric field gradients (3 atoms, 700 k-points): 3 s on 4 vCPUs (AMD EPYC).", "r²SCAN+rVV10 single point (3 atoms, 700 k-points): 5 s on 4 vCPUs (AMD EPYC).", "Together these used 32 vCPU-seconds."]}}